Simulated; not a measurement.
{"formula": "BiFeO3", "space_group": "Pnma", "property": "vacancy", "of": {"defect": "O vacancy", "site": ["O", "8d", 0.1989, 0.5461, 0.6945], "charge": 0}, "method": {"name": "r²SCAN+U (U = 2.5 eV on Fe) supercell, relaxed in a fixed cell", "program": "dft", "known_error": ""}, "notes": ["It is in an antiferromagnetic supercell of 80 atoms that repeats every 10.9 Å.", "With a U, the energy of elemental O has a shift that is fitted to measured formation enthalpies.", "In the compound the chemical potential of O is at most its element's, and wherever it is lower, the vacancy costs less by as much.", "Only the neutral defect was calculated, though in a crystal with a gap a charged one may cost less.", "An element's sites are numbered in the order in which the structure lists them.", "The values leave out spin–orbit coupling.", "The remaining notes are on the crystal's structure and ground state.", "A real form can lie above another if it is made at high pressure or temperature. DFT can also misrank two forms, as r²SCAN puts rutile above anatase, and hcp Co above bcc.", "In our tests on oxides, the gap in r²SCAN with a U missed measured ones by 0.5 eV on average, and was about as often too wide as too narrow.", "With spin–orbit coupling a gap in r²SCAN+U is usually too narrow, so it needn't be nearer the real one than the gap without.", "r²SCAN+U can choose the wrong magnetic order, or give one to a crystal that really has none."], "caution": "Some of these results are doubtful; see the notes after them.", "structure": {"cell": {"a": 5.664, "b": 7.81, "c": 5.436}, "sites": [["Bi", "4c", 0.0484, 0.25, 0.4916], ["Fe", "4a", 0, 0, 0], ["O", "4c", 0.4719, 0.25, 0.5961], ["O", "8d", 0.1989, 0.5461, 0.6945]], "relaxed_in": "r²SCAN+U (U = 2.5 eV on Fe)", "starting_structure": "a calculated one from the Materials Project"}, "values": {"formation_energy_with_its_atom_put_in_its_element_eV": 3.58, "element_as": "O₂'s fitted energy", "change_of_net_moment_muB": 0.0}, "ground_state": {"method": "r²SCAN+U", "program": "dft", "energy_above_hull_meV_per_atom": 23, "magnetic_order": "antiferromagnetic"}, "notes_on_the_results": {"notes": ["Another defect let the crystal relax to a form that is 4 meV per atom lower, so the crystal is unstable at 0 K.", "Of the sites that DFT relaxed, the cheapest is O2.", "Relaxing moves the nearest atoms: 2 Fe by 0.05 Å outwards; 1 Bi by 0.25 Å outwards. The only distance that shortens by 0.4 Å or more, to under 3.6 Å, is Bi–O, from 2.70 to 2.19 Å.", "The crystal's gap in r²SCAN+U is 2.21 eV, and the vacancy leaves 2.0 electrons in it, about 0.7 eV above the valence band.", "Taken as a simple anion's, the vacancy frees two electrons. A U can hold them on single atoms, so relaxations were started with them on chosen atoms, and with none chosen. In the lowest, they go mainly to 2 Fe at 2.0 Å from the empty site. The moment within those atoms' spheres is 3.3 μB, against 4.0 in the crystal. Of the four starts, two ended in that state. The start on 2 Fe at 2.0 Å ended with them on 2 Fe at 2.0 Å, 0.03 eV higher. The start on 1 Fe at 4.0 Å and 1 Fe at 4.1 Å ended with them on 1 Fe at 4.0 Å and 1 Fe at 4.1 Å, 0.25 eV higher. Other placements may be lower.", "The vacancy is set against the supercell relaxed without it, which lies 0.19 eV under the undistorted crystal. A learned potential (PET-OMat) gave DFT its first guesses, and found no other low minimum by pushing the atoms around this vacancy. Also relaxed: O1, 0.18 eV higher (its largest move is O's 0.36 Å, its shortest new contact is Bi–O at 2.21 Å and its highest filled level lies about 0.7 eV above the valence band).", "The remaining notes are on the crystal's structure and ground state.", "Another structure of this formula, a measured one (COD 2102909) in space group R3c, lies 19 meV per atom below the crystal."]}, "run_times": {"this_property": ["The learned potential PET-OMat, relaxations of a supercell with a vacancy (79 atoms, 2 defect positions): 54 s on 16 vCPUs (AMD EPYC).", "r²SCAN+U relaxation in a fixed cell, 8 runs (8 k-points, spin-polarised): from 2.6 min (80 atoms, 6 steps) to 14 min (79 atoms, 9 steps) on 16 vCPUs, summing to 49 min.", "r²SCAN+U single point (20 atoms, 32 k-points, spin-polarised): 21 s on 4 vCPUs (Intel Xeon).", "r²SCAN+U single point, 3 runs (spin-polarised): from 5 s (20 atoms, 64 k-points) to 2.8 min (80 atoms, 16 k-points) on 16 vCPUs, summing to 5.1 min.", "Together these used 15 vCPU-hours.", "Its runs, timed or not, include those on the perfect crystal, but not any shared ones behind its element's energy."]}}